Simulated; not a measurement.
{"material": "amorphous Si₀.₈Sr₀.₂O₁.₃₁N₀.₃₃ on GaN", "family": "amorphous insulators on GaN and silicon carbide", "design": {"channel": "GaN", "host": "Si", "guest": "Sr", "share": 0.2, "nitrogen": 0.2}, "what": "one periodic stack of amorphous Si₀.₈Sr₀.₂O₁.₃₁N₀.₃₃ and GaN(0001), with two interfaces", "formula": "Ga120Sr9H18N136O66Si36", "method": "Quenched from the melt with the learned potential PET-MAD, and partly relaxed in r²SCAN with the channel's inner planes held. The barriers use this stack's line-up, HSE06 edges for the channel, and dielectric-dependent PBE0 edges for the vibrating glass. The channel is two mirrored halves, whose backs are capped with hydrogen and face each other across a gap.", "check_against_measurements": {"summary": "Barriers for holes were compared with 18 photoemission values from three groups, mostly of simple oxides on GaN. A change of insulator within one group's values was 0.63 eV off, against 1.03 eV for predicting no change, but among the metal oxides alone it was hardly better than predicting no change. Barriers for electrons failed the same check (1.6 eV off, no better than no change), and oxynitrides, the interface's own dipole and the other properties are unchecked.", "properties": {"barrier for holes": {"bar": "missed, with an error in a change of 0.63 eV, where 0.5 was allowed and predicting no change gives 1.03", "least_change_taken_as_resolved": "0.65 eV"}}, "failed": {"barrier for electrons": "an error in a change of 1.63 eV, against a bar of 0.50 and 1.60 for predicting no change"}}, "known_limit": "Against 12 measured cases on GaN and SiC, ten of this method's conduction edges were within about 0.8 eV, as often high as low. MgO's was about 3 eV too low, and that of an oxide of Al and Ti 1.5 eV too high. So a change in the barrier for electrons between insulators was no better than predicting none.", "caveats": ["By our own rule, a cell is partly crystallised if its cations' strongest Bragg peak is over half a perfect crystal's. Glassy ones have 0.15 to 0.4 of it, and some lie between.", "The hybrid's gaps of these glasses can miss those of real films by about 2 eV either way. Silica's is 9.9 eV against a measured 8.9 (Afanas'ev and Stesmans, 2000), and MgO's barriers on GaN are 2.3 eV for holes and 0.1 for electrons, against a measured 1.2 and 2.8 (Supardan and colleagues, 2019)."], "against_photoemission": "This very pair wasn't compared. In the check's SiO₂ on GaN, the barrier for holes is within 0.1 eV of the median of 2 series of measurements (whose values span 1.2 eV). Nitrogen moves the valence edge, and this design may miss by another amount.", "quench_ps": 13.8, "partly_crystallised": false, "strongest_bragg_peak_of_the_cations": 0.164, "barriers_ev": {"electrons": 3.352, "holes": 0.466}, "r2scan_gap_at_one_k_point_ev": 0.64, "largest_force_left_ev_angstrom": 0.194, "structure_from_learned_potential": {"lattice_angstrom": [[9.567, 5.524, 0.0], [-9.567, 5.524, 0.0], [0.0, 0.0, 46.824]], "sites_fractional": [["Ga", 0.9919, 0.4999, 0.5966], ["Ga", 0.1652, 0.8318, 0.5968], ["Ga", 0.9852, 0.9784, 0.599], ["Ga", 0.1697, 0.3316, 0.599], ["Ga", 0.3226, 0.6599, 0.5982], ["Ga", 0.3277, 0.1614, 0.599], ["Ga", 0.5011, 0.507, 0.5963], ["Ga", 0.6687, 0.8428, 0.6001], ["Ga", 0.4964, 0.9963, 0.5992], ["Ga", 0.6545, 0.3283, 0.6019], ["Ga", 0.8405, 0.6878, 0.6005], ["Ga", 0.8341, 0.1778, 0.6003], ["N", 0.1598, 0.6626, 0.5835], ["N", 0.3329, 0.9987, 0.5848], ["N", 0.1563, 0.1557, 0.5872], ["N", 0.3298, 0.4988, 0.5842], ["N", 0.4945, 0.8282, 0.5865], ["N", 0.4935, 0.3329, 0.5859], ["N", 0.6685, 0.6754, 0.5856], ["N", 0.8337, 0.0096, 0.5861], ["N", 0.6646, 0.1681, 0.586], ["N", 0.8226, 0.503, 0.5885], ["N", 0.0057, 0.8321, 0.5815], ["N", 0.0031, 0.3372, 0.5863], ["Ga", 0.166, 0.6666, 0.5427], ["Ga", 0.3333, 0.9997, 0.5434], ["Ga", 0.165, 0.1642, 0.5444], ["Ga", 0.3326, 0.5, 0.5431], ["Ga", 0.4997, 0.8326, 0.5442], ["Ga", 0.4994, 0.3328, 0.5439], ["Ga", 0.6679, 0.6687, 0.5438], ["Ga", 0.8337, 0.0016, 0.5441], ["Ga", 0.6666, 0.167, 0.5442], ["Ga", 0.8306, 0.5008, 0.5447], ["Ga", 0.0007, 0.8331, 0.5418], ["Ga", 0.0006, 0.3333, 0.5438], ["N", 0.0, 0.5, 0.5301], ["N", 0.1667, 0.8333, 0.5301], ["N", 0.0, 0.0, 0.5301], ["N", 0.1667, 0.3333, 0.5301], ["N", 0.3333, 0.6667, 0.5301], ["N", 0.3333, 0.1667, 0.5301], ["N", 0.5, 0.5, 0.5301], ["N", 0.6667, 0.8333, 0.5301], ["N", 0.5, 0.0, 0.5301], ["N", 0.6667, 0.3333, 0.5301], ["N", 0.8333, 0.6667, 0.5301], ["N", 0.8333, 0.1667, 0.5301], ["Ga", 0.0, 0.5, 0.4883], ["Ga", 0.1667, 0.8333, 0.4883], ["Ga", 0.0, 0.0, 0.4883], ["Ga", 0.1667, 0.3333, 0.4883], ["Ga", 0.3333, 0.6667, 0.4883], ["Ga", 0.3333, 0.1667, 0.4883], ["Ga", 0.5, 0.5, 0.4883], ["Ga", 0.6667, 0.8333, 0.4883], ["Ga", 0.5, 0.0, 0.4883], ["Ga", 0.6667, 0.3333, 0.4883], ["Ga", 0.8333, 0.6667, 0.4883], ["Ga", 0.8333, 0.1667, 0.4883], ["N", 0.1667, 0.6667, 0.4746], ["N", 0.3333, 1.0, 0.4746], ["N", 0.1667, 0.1667, 0.4746], ["N", 0.3333, 0.5, 0.4746], ["N", 0.5, 0.8333, 0.4746], ["N", 0.5, 0.3333, 0.4746], ["N", 0.6667, 0.6667, 0.4746], ["N", 0.8333, 1.0, 0.4746], ["N", 0.6667, 0.1667, 0.4746], ["N", 0.8333, 0.5, 0.4746], ["N", 0.0, 0.8333, 0.4746], ["N", 1.0, 0.3333, 0.4746], ["Ga", 0.1667, 0.6667, 0.4328], ["Ga", 0.3333, 1.0, 0.4328], ["Ga", 0.1667, 0.1667, 0.4328], ["Ga", 0.3333, 0.5, 0.4328], ["Ga", 0.5, 0.8333, 0.4328], ["Ga", 0.5, 0.3333, 0.4328], ["Ga", 0.6667, 0.6667, 0.4328], ["Ga", 0.8333, 1.0, 0.4328], ["Ga", 0.6667, 0.1667, 0.4328], ["Ga", 0.8333, 0.5, 0.4328], ["Ga", 0.0, 0.8333, 0.4328], ["Ga", 1.0, 0.3333, 0.4328], ["N", 0.0, 0.5, 0.4191], ["N", 0.1667, 0.8333, 0.4191], ["N", 0.0, 0.0, 0.4191], ["N", 0.1667, 0.3333, 0.4191], ["N", 0.3333, 0.6667, 0.4191], ["N", 0.3333, 0.1667, 0.4191], ["N", 0.5, 0.5, 0.4191], ["N", 0.6667, 0.8333, 0.4191], ["N", 0.5, 0.0, 0.4191], ["N", 0.6667, 0.3333, 0.4191], ["N", 0.8333, 0.6667, 0.4191], ["N", 0.8333, 0.1667, 0.4191], ["Ga", 0.0, 0.5, 0.3774], ["Ga", 0.1667, 0.8333, 0.3774], ["Ga", 0.0, 0.0, 0.3774], ["Ga", 0.1667, 0.3333, 0.3774], ["Ga", 0.3333, 0.6667, 0.3774], ["Ga", 0.3333, 0.1667, 0.3774], ["Ga", 0.5, 0.5, 0.3774], ["Ga", 0.6667, 0.8333, 0.3774], ["Ga", 0.5, 0.0, 0.3774], ["Ga", 0.6667, 0.3333, 0.3774], ["Ga", 0.8333, 0.6667, 0.3774], ["Ga", 0.8333, 0.1667, 0.3774], ["N", 0.1667, 0.6667, 0.3637], ["N", 0.3333, 1.0, 0.3637], ["N", 0.1667, 0.1667, 0.3637], ["N", 0.3333, 0.5, 0.3637], ["N", 0.5, 0.8333, 0.3637], ["N", 0.5, 0.3333, 0.3637], ["N", 0.6667, 0.6667, 0.3637], ["N", 0.8333, 1.0, 0.3637], ["N", 0.6667, 0.1667, 0.3637], ["N", 0.8333, 0.5, 0.3637], ["N", 0.0, 0.8333, 0.3637], ["N", 1.0, 0.3333, 0.3637], ["H", 0.3333, 1.0, 0.3419], ["H", 0.1667, 0.1667, 0.3419], ["H", 0.3333, 0.5, 0.3419], ["H", 0.5, 0.8333, 0.3419], ["H", 0.6667, 0.6667, 0.3419], ["H", 0.6667, 0.1667, 0.3419], ["H", 0.8333, 0.5, 0.3419], ["H", 0.0, 0.8333, 0.3419], ["H", 1.0, 0.3333, 0.3419], ["Ga", 0.0017, 0.5077, 0.0004], ["Ga", 0.1687, 0.8347, 0.0006], ["Ga", 0.0006, 0.0001, 0.0054], ["Ga", 0.1633, 0.3362, 0.0002], ["Ga", 0.3351, 0.6717, 0.0029], ["Ga", 0.3359, 0.1728, 0.0016], ["Ga", 0.5006, 0.5083, 0.0005], ["Ga", 0.6691, 0.8408, 0.9958], ["Ga", 0.4979, 0.0016, 0.9983], ["Ga", 0.6654, 0.34, 0.9992], ["Ga", 0.8275, 0.6736, 0.9926], ["Ga", 0.8327, 0.1678, 0.0073], ["N", 0.1676, 0.6705, 0.0152], ["N", 0.3334, 0.006, 0.0138], ["N", 0.1675, 0.1679, 0.0138], ["N", 0.3295, 0.4985, 0.0141], ["N", 0.5061, 0.8436, 0.0143], ["N", 0.499, 0.3367, 0.0141], ["N", 0.668, 0.6724, 0.0131], ["N", 0.8355, 0.0023, 0.0139], ["N", 0.6655, 0.1703, 0.012], ["N", 0.832, 0.5038, 0.0123], ["N", 0.9973, 0.8316, 0.0117], ["N", 0.998, 0.3352, 0.0147], ["Ga", 0.167, 0.6669, 0.0562], ["Ga", 0.3335, 0.0005, 0.0555], ["Ga", 0.168, 0.1677, 0.0563], ["Ga", 0.3337, 0.4999, 0.0557], ["Ga", 0.5021, 0.8354, 0.0553], ["Ga", 0.5003, 0.3344, 0.0557], ["Ga", 0.6681, 0.6677, 0.0543], ["Ga", 0.8316, 0.9977, 0.0567], ["Ga", 0.6641, 0.167, 0.0557], ["Ga", 0.833, 0.5012, 0.0543], ["Ga", 0.9985, 0.83, 0.0551], ["Ga", 0.0015, 0.3354, 0.0565], ["N", 0.0, 0.5, 0.0691], ["N", 0.1667, 0.8333, 0.0691], ["N", 0.0, 0.0, 0.0691], ["N", 0.1667, 0.3333, 0.0691], ["N", 0.3333, 0.6667, 0.0691], ["N", 0.3333, 0.1667, 0.0691], ["N", 0.5, 0.5, 0.0691], ["N", 0.6667, 0.8333, 0.0691], ["N", 0.5, 0.0, 0.0691], ["N", 0.6667, 0.3333, 0.0691], ["N", 0.8333, 0.6667, 0.0691], ["N", 0.8333, 0.1667, 0.0691], ["Ga", 0.0, 0.5, 0.1109], ["Ga", 0.1667, 0.8333, 0.1109], ["Ga", 0.0, 0.0, 0.1109], ["Ga", 0.1667, 0.3333, 0.1109], ["Ga", 0.3333, 0.6667, 0.1109], ["Ga", 0.3333, 0.1667, 0.1109], ["Ga", 0.5, 0.5, 0.1109], ["Ga", 0.6667, 0.8333, 0.1109], ["Ga", 0.5, 0.0, 0.1109], ["Ga", 0.6667, 0.3333, 0.1109], ["Ga", 0.8333, 0.6667, 0.1109], ["Ga", 0.8333, 0.1667, 0.1109], ["N", 0.1667, 0.6667, 0.1246], ["N", 0.3333, 1.0, 0.1246], ["N", 0.1667, 0.1667, 0.1246], ["N", 0.3333, 0.5, 0.1246], ["N", 0.5, 0.8333, 0.1246], ["N", 0.5, 0.3333, 0.1246], ["N", 0.6667, 0.6667, 0.1246], ["N", 0.8333, 1.0, 0.1246], ["N", 0.6667, 0.1667, 0.1246], ["N", 0.8333, 0.5, 0.1246], ["N", 0.0, 0.8333, 0.1246], ["N", 1.0, 0.3333, 0.1246], ["Ga", 0.1667, 0.6667, 0.1664], ["Ga", 0.3333, 1.0, 0.1664], ["Ga", 0.1667, 0.1667, 0.1664], ["Ga", 0.3333, 0.5, 0.1664], ["Ga", 0.5, 0.8333, 0.1664], ["Ga", 0.5, 0.3333, 0.1664], ["Ga", 0.6667, 0.6667, 0.1664], ["Ga", 0.8333, 1.0, 0.1664], ["Ga", 0.6667, 0.1667, 0.1664], ["Ga", 0.8333, 0.5, 0.1664], ["Ga", 0.0, 0.8333, 0.1664], ["Ga", 1.0, 0.3333, 0.1664], ["N", 0.0, 0.5, 0.1801], ["N", 0.1667, 0.8333, 0.1801], ["N", 0.0, 0.0, 0.1801], ["N", 0.1667, 0.3333, 0.1801], ["N", 0.3333, 0.6667, 0.1801], ["N", 0.3333, 0.1667, 0.1801], ["N", 0.5, 0.5, 0.1801], ["N", 0.6667, 0.8333, 0.1801], ["N", 0.5, 0.0, 0.1801], ["N", 0.6667, 0.3333, 0.1801], ["N", 0.8333, 0.6667, 0.1801], ["N", 0.8333, 0.1667, 0.1801], ["Ga", 0.0, 0.5, 0.2219], ["Ga", 0.1667, 0.8333, 0.2219], ["Ga", 0.0, 0.0, 0.2219], ["Ga", 0.1667, 0.3333, 0.2219], ["Ga", 0.3333, 0.6667, 0.2219], ["Ga", 0.3333, 0.1667, 0.2219], ["Ga", 0.5, 0.5, 0.2219], ["Ga", 0.6667, 0.8333, 0.2219], ["Ga", 0.5, 0.0, 0.2219], ["Ga", 0.6667, 0.3333, 0.2219], ["Ga", 0.8333, 0.6667, 0.2219], ["Ga", 0.8333, 0.1667, 0.2219], ["N", 0.1667, 0.6667, 0.2355], ["N", 0.3333, 1.0, 0.2355], ["N", 0.1667, 0.1667, 0.2355], ["N", 0.3333, 0.5, 0.2355], ["N", 0.5, 0.8333, 0.2355], ["N", 0.5, 0.3333, 0.2355], ["N", 0.6667, 0.6667, 0.2355], ["N", 0.8333, 1.0, 0.2355], ["N", 0.6667, 0.1667, 0.2355], ["N", 0.8333, 0.5, 0.2355], ["N", 0.0, 0.8333, 0.2355], ["N", 1.0, 0.3333, 0.2355], ["H", 0.3333, 1.0, 0.2573], ["H", 0.1667, 0.1667, 0.2573], ["H", 0.3333, 0.5, 0.2573], ["H", 0.5, 0.8333, 0.2573], ["H", 0.6667, 0.6667, 0.2573], ["H", 0.6667, 0.1667, 0.2573], ["H", 0.8333, 0.5, 0.2573], ["H", 0.0, 0.8333, 0.2573], ["H", 1.0, 0.3333, 0.2573], ["O", 0.1274, 0.65, 0.6823], ["O", 0.5169, 0.2524, 0.8152], ["N", 0.942, 0.165, 0.8745], ["O", 0.9944, 0.8043, 0.9152], ["O", 0.1641, 0.2712, 0.7175], ["O", 0.8471, 0.8538, 0.7877], ["Si", 0.6232, 0.4115, 0.8255], ["Si", 0.5395, 0.8269, 0.8497], ["O", 0.4435, 0.1111, 0.6861], ["O", 0.3376, 0.1364, 0.6384], ["O", 0.9822, 0.8861, 0.717], ["O", 0.8776, 0.8912, 0.8636], ["Si", 0.6594, 0.4076, 0.8905], ["Si", 0.5157, 0.3658, 0.9472], ["N", 0.7411, 0.1991, 0.7855], ["Sr", 0.1287, 0.3105, 0.8237], ["O", 0.7793, 0.4202, 0.8156], ["Si", 0.8311, 0.3735, 0.7864], ["N", 0.6352, 0.5358, 0.8028], ["O", 0.9794, 0.5069, 0.6395], ["O", 0.3464, 0.2392, 0.9546], ["O", 0.4982, 0.5336, 0.6353], ["O", 0.0465, 0.3833, 0.679], ["Sr", 0.4227, 0.5126, 0.8763], ["O", 0.4781, 0.0941, 0.7436], ["O", 0.2757, 0.6165, 0.7666], ["O", 0.5587, 0.7363, 0.9236], ["O", 0.2013, 0.8317, 0.9628], ["O", 0.7314, 0.7414, 0.7398], ["O", 0.7946, 0.5383, 0.9072], ["Si", 0.8688, 0.4754, 0.7233], ["Si", 0.0355, 0.929, 0.8519], ["Si", 0.1091, 0.4935, 0.7639], ["Si", 0.3938, 0.7395, 0.7072], ["N", 0.4108, 0.4687, 0.7441], ["Si", 0.1396, 0.6567, 0.6478], ["O", 0.7647, 0.7524, 0.6837], ["O", 0.892, 0.6288, 0.9601], ["Si", 0.103, 0.9472, 0.743], ["O", 0.7013, 0.9531, 0.7639], ["O", 0.003, 0.3516, 0.9181], ["Si", 0.5577, 0.9193, 0.6599], ["O", 0.1334, 0.2817, 0.9631], ["Si", 0.833, 0.9949, 0.8788], ["Sr", 0.7147, 0.1721, 0.9302], ["O", 0.5046, 0.912, 0.8262], ["Si", 0.8015, 0.0751, 0.6603], ["O", 0.5937, 0.7209, 0.8384], ["Si", 0.9086, 0.3689, 0.663], ["O", 0.1327, 0.0168, 0.88], ["N", 0.0047, 0.4825, 0.7901], ["Sr", 0.5106, 0.3195, 0.7656], ["Si", 0.3218, 0.4235, 0.7136], ["O", 0.6746, 0.0364, 0.6828], ["Si", 0.8138, 0.1163, 0.7712], ["N", 0.3806, 0.3781, 0.6851], ["Si", 0.9251, 0.6446, 0.9265], ["Sr", 0.4565, 0.9119, 0.7769], ["O", 0.6269, 0.3222, 0.9599], ["Si", 0.8121, 0.8566, 0.6566], ["O", 0.0978, 0.0531, 0.9369], ["N", 0.8504, 0.2217, 0.6423], ["O", 0.2228, 0.3295, 0.6371], ["O", 0.2787, 0.9878, 0.9177], ["Si", 0.1957, 0.2214, 0.9401], ["O", 0.1301, 0.3527, 0.7669], ["O", 0.9092, 0.1698, 0.7417], ["Si", 0.1212, 0.5187, 0.7002], ["Si", 0.7056, 0.8595, 0.9393], ["O", 0.921, 0.1138, 0.7957], ["Si", 0.9908, 0.011, 0.7936], ["O", 0.2, 0.2876, 0.9087], ["O", 0.0454, 0.788, 0.8479], ["O", 0.6753, 0.27, 0.8901], ["O", 0.2581, 0.6254, 0.6358], ["O", 0.9128, 0.0246, 0.6693], ["Si", 0.4766, 0.1364, 0.6518], ["N", 0.0338, 0.5007, 0.731], ["O", 0.7806, 0.416, 0.7534], ["Si", 0.0994, 0.504, 0.9331], ["O", 0.6106, 0.281, 0.6405], ["Si", 0.0686, 0.3008, 0.8911], ["O", 0.4688, 0.0366, 0.9605], ["O", 0.5268, 0.3808, 0.913], ["N", 0.0798, 0.0289, 0.8224], ["O", 0.8502, 0.6091, 0.7157], ["O", 0.0743, 0.4957, 0.9664], ["Si", 0.3683, 0.425, 0.6533], ["Si", 0.122, 0.9622, 0.9121], ["Sr", 0.9319, 0.6842, 0.8026], ["O", 0.2635, 0.5659, 0.9226], ["O", 0.4655, 0.7747, 0.6761], ["N", 0.6896, 0.9041, 0.6416], ["O", 0.0514, 0.6084, 0.9185], ["Si", 0.8314, 0.7445, 0.7145], ["O", 0.7686, 0.8008, 0.9638], ["Si", 0.5328, 0.6004, 0.8126], ["O", 0.4059, 0.6914, 0.9676], ["Sr", 0.6592, 0.1607, 0.8406], ["O", 0.4888, 0.7524, 0.7342], ["N", 0.2853, 0.56, 0.7058], ["Sr", 0.1798, 0.6859, 0.8706], ["Si", 0.4048, 0.7067, 0.9342], ["O", 0.6762, 0.9561, 0.8669], ["O", 0.0978, 0.8357, 0.7645], ["O", 0.6744, 0.9598, 0.9607], ["Si", 0.3326, 0.9245, 0.9426], ["O", 0.8291, 0.3929, 0.6909], ["N", 0.8931, 0.8336, 0.6295], ["Si", 0.3869, 0.0239, 0.7162], ["O", 0.3754, 0.4864, 0.8223], ["O", 0.4103, 0.7324, 0.8701], ["Si", 0.4228, 0.6148, 0.7569], ["O", 0.3828, 0.834, 0.9237], ["Sr", 0.1738, 0.1177, 0.6776], ["Si", 0.0725, 0.2139, 0.7468], ["O", 0.8046, 0.9572, 0.9137], ["N", 0.4868, 0.9934, 0.6398], ["O", 0.141, 0.7911, 0.6355], ["N", 0.0838, 0.0756, 0.7609], ["N", 0.5433, 0.7011, 0.7829], ["O", 0.5283, 0.5013, 0.9622], ["N", 0.6163, 0.4487, 0.8598], ["Si", 0.7054, 0.808, 0.7685], ["O", 0.3502, 0.8594, 0.713], ["O", 0.2378, 0.0234, 0.7205], ["O", 0.156, 0.4306, 0.8696]]}, "structure_after_r2scan": {"lattice_angstrom": [[9.567, 5.524, 0.0], [-9.567, 5.524, 0.0], [0.0, 0.0, 46.824]], "sites_fractional": [["Ga", 0.9956, 0.4984, 0.5975], ["Ga", 0.1678, 0.8294, 0.5977], ["Ga", 0.9883, 0.9764, 0.5993], ["Ga", 0.1738, 0.3304, 0.5995], ["Ga", 0.3261, 0.6586, 0.5983], ["Ga", 0.3313, 0.1596, 0.5999], ["Ga", 0.5039, 0.5056, 0.5967], ["Ga", 0.672, 0.8408, 0.6007], ["Ga", 0.4997, 0.9943, 0.5998], ["Ga", 0.6573, 0.3261, 0.6022], ["Ga", 0.8435, 0.6856, 0.6007], ["Ga", 0.8378, 0.1758, 0.6009], ["N", 0.1624, 0.6608, 0.5838], ["N", 0.3357, 0.9967, 0.5853], ["N", 0.16, 0.1544, 0.5875], ["N", 0.3329, 0.4976, 0.5843], ["N", 0.4983, 0.827, 0.5866], ["N", 0.4963, 0.3314, 0.5862], ["N", 0.6714, 0.674, 0.5857], ["N", 0.8363, 0.0075, 0.5862], ["N", 0.6681, 0.1666, 0.5862], ["N", 0.826, 0.5008, 0.5889], ["N", 0.0091, 0.8303, 0.5816], ["N", 0.0063, 0.336, 0.5866], ["Ga", 0.1661, 0.6665, 0.543], ["Ga", 0.3335, 0.9994, 0.5438], ["Ga", 0.1654, 0.1639, 0.5447], ["Ga", 0.3329, 0.4999, 0.5432], ["Ga", 0.5001, 0.8326, 0.5443], ["Ga", 0.4997, 0.3325, 0.5442], ["Ga", 0.6681, 0.6687, 0.544], ["Ga", 0.8339, 0.0015, 0.5443], ["Ga", 0.667, 0.1667, 0.5445], ["Ga", 0.8311, 0.5006, 0.545], ["Ga", 0.0012, 0.833, 0.542], ["Ga", 0.001, 0.3332, 0.5441], ["N", 0.0, 0.5, 0.5301], ["N", 0.1667, 0.8333, 0.5301], ["N", 0.0, 0.0, 0.5301], ["N", 0.1667, 0.3333, 0.5301], ["N", 0.3333, 0.6667, 0.5301], ["N", 0.3333, 0.1667, 0.5301], ["N", 0.5, 0.5, 0.5301], ["N", 0.6667, 0.8333, 0.5301], ["N", 0.5, 0.0, 0.5301], ["N", 0.6667, 0.3333, 0.5301], ["N", 0.8333, 0.6667, 0.5301], ["N", 0.8333, 0.1667, 0.5301], ["Ga", 0.0, 0.5, 0.4883], ["Ga", 0.1667, 0.8333, 0.4883], ["Ga", 0.0, 0.0, 0.4883], ["Ga", 0.1667, 0.3333, 0.4883], ["Ga", 0.3333, 0.6667, 0.4883], ["Ga", 0.3333, 0.1667, 0.4883], ["Ga", 0.5, 0.5, 0.4883], ["Ga", 0.6667, 0.8333, 0.4883], ["Ga", 0.5, 0.0, 0.4883], ["Ga", 0.6667, 0.3333, 0.4883], ["Ga", 0.8333, 0.6667, 0.4883], ["Ga", 0.8333, 0.1667, 0.4883], ["N", 0.1667, 0.6667, 0.4746], ["N", 0.3333, 1.0, 0.4746], ["N", 0.1667, 0.1667, 0.4746], ["N", 0.3333, 0.5, 0.4746], ["N", 0.5, 0.8333, 0.4746], ["N", 0.5, 0.3333, 0.4746], ["N", 0.6667, 0.6667, 0.4746], ["N", 0.8333, 1.0, 0.4746], ["N", 0.6667, 0.1667, 0.4746], ["N", 0.8333, 0.5, 0.4746], ["N", 0.0, 0.8333, 0.4746], ["N", 1.0, 0.3333, 0.4746], ["Ga", 0.1667, 0.6667, 0.4328], ["Ga", 0.3333, 1.0, 0.4328], ["Ga", 0.1667, 0.1667, 0.4328], ["Ga", 0.3333, 0.5, 0.4328], ["Ga", 0.5, 0.8333, 0.4328], ["Ga", 0.5, 0.3333, 0.4328], ["Ga", 0.6667, 0.6667, 0.4328], ["Ga", 0.8333, 1.0, 0.4328], ["Ga", 0.6667, 0.1667, 0.4328], ["Ga", 0.8333, 0.5, 0.4328], ["Ga", 0.0, 0.8333, 0.4328], ["Ga", 1.0, 0.3333, 0.4328], ["N", 0.0, 0.5, 0.4191], ["N", 0.1667, 0.8333, 0.4191], ["N", 0.0, 0.0, 0.4191], ["N", 0.1667, 0.3333, 0.4191], ["N", 0.3333, 0.6667, 0.4191], ["N", 0.3333, 0.1667, 0.4191], ["N", 0.5, 0.5, 0.4191], ["N", 0.6667, 0.8333, 0.4191], ["N", 0.5, 0.0, 0.4191], ["N", 0.6667, 0.3333, 0.4191], ["N", 0.8333, 0.6667, 0.4191], ["N", 0.8333, 0.1667, 0.4191], ["Ga", 0.0, 0.5, 0.3774], ["Ga", 0.1667, 0.8333, 0.3774], ["Ga", 0.0, 0.0, 0.3774], ["Ga", 0.1667, 0.3333, 0.3774], ["Ga", 0.3333, 0.6667, 0.3774], ["Ga", 0.3333, 0.1667, 0.3774], ["Ga", 0.5, 0.5, 0.3774], ["Ga", 0.6667, 0.8333, 0.3774], ["Ga", 0.5, 0.0, 0.3774], ["Ga", 0.6667, 0.3333, 0.3774], ["Ga", 0.8333, 0.6667, 0.3774], ["Ga", 0.8333, 0.1667, 0.3774], ["N", 0.1667, 0.6667, 0.3637], ["N", 0.3333, 1.0, 0.3637], ["N", 0.1667, 0.1667, 0.3637], ["N", 0.3333, 0.5, 0.3637], ["N", 0.5, 0.8333, 0.3637], ["N", 0.5, 0.3333, 0.3637], ["N", 0.6667, 0.6667, 0.3637], ["N", 0.8333, 1.0, 0.3637], ["N", 0.6667, 0.1667, 0.3637], ["N", 0.8333, 0.5, 0.3637], ["N", 0.0, 0.8333, 0.3637], ["N", 1.0, 0.3333, 0.3637], ["H", 0.3333, 1.0, 0.3419], ["H", 0.1667, 0.1667, 0.3419], ["H", 0.3333, 0.5, 0.3419], ["H", 0.5, 0.8333, 0.3419], ["H", 0.6667, 0.6667, 0.3419], ["H", 0.6667, 0.1667, 0.3419], ["H", 0.8333, 0.5, 0.3419], ["H", 0.0, 0.8333, 0.3419], ["H", 1.0, 0.3333, 0.3419], ["Ga", 0.0044, 0.5151, 0.9953], ["Ga", 0.1757, 0.8348, 0.9992], ["Ga", 0.0044, 0.0041, 0.0047], ["Ga", 0.1594, 0.3372, 0.9976], ["Ga", 0.3329, 0.6669, 0.0007], ["Ga", 0.3366, 0.1757, 0.0016], ["Ga", 0.5004, 0.5069, 0.9997], ["Ga", 0.659, 0.8345, 0.9979], ["Ga", 0.5002, 0.0045, 0.999], ["Ga", 0.6671, 0.3385, 0.0011], ["Ga", 0.8366, 0.6697, 0.992], ["Ga", 0.8336, 0.1677, 0.0082], ["N", 0.1675, 0.6682, 0.0143], ["N", 0.3356, 0.0082, 0.0132], ["N", 0.1691, 0.1702, 0.0148], ["N", 0.3281, 0.495, 0.0136], ["N", 0.5008, 0.842, 0.0145], ["N", 0.5003, 0.3378, 0.0149], ["N", 0.6696, 0.6732, 0.0121], ["N", 0.8346, 0.9997, 0.0141], ["N", 0.6662, 0.1687, 0.0137], ["N", 0.8333, 0.5047, 0.0127], ["N", 0.0038, 0.834, 0.0106], ["N", 0.9965, 0.3369, 0.0137], ["Ga", 0.1665, 0.6658, 0.0552], ["Ga", 0.3334, 0.0008, 0.0551], ["Ga", 0.1684, 0.1685, 0.0561], ["Ga", 0.333, 0.4989, 0.0549], ["Ga", 0.5003, 0.8344, 0.0553], ["Ga", 0.5, 0.3346, 0.0558], ["Ga", 0.6679, 0.6674, 0.0538], ["Ga", 0.8322, 0.9976, 0.0566], ["Ga", 0.6642, 0.1668, 0.0561], ["Ga", 0.8343, 0.5018, 0.0541], ["Ga", 0.9995, 0.8302, 0.0543], ["Ga", 0.0024, 0.337, 0.0555], ["N", 0.0, 0.5, 0.0691], ["N", 0.1667, 0.8333, 0.0691], ["N", 0.0, 0.0, 0.0691], ["N", 0.1667, 0.3333, 0.0691], ["N", 0.3333, 0.6667, 0.0691], ["N", 0.3333, 0.1667, 0.0691], ["N", 0.5, 0.5, 0.0691], ["N", 0.6667, 0.8333, 0.0691], ["N", 0.5, 0.0, 0.0691], ["N", 0.6667, 0.3333, 0.0691], ["N", 0.8333, 0.6667, 0.0691], ["N", 0.8333, 0.1667, 0.0691], ["Ga", 0.0, 0.5, 0.1109], ["Ga", 0.1667, 0.8333, 0.1109], ["Ga", 0.0, 0.0, 0.1109], ["Ga", 0.1667, 0.3333, 0.1109], ["Ga", 0.3333, 0.6667, 0.1109], ["Ga", 0.3333, 0.1667, 0.1109], ["Ga", 0.5, 0.5, 0.1109], ["Ga", 0.6667, 0.8333, 0.1109], ["Ga", 0.5, 0.0, 0.1109], ["Ga", 0.6667, 0.3333, 0.1109], ["Ga", 0.8333, 0.6667, 0.1109], ["Ga", 0.8333, 0.1667, 0.1109], ["N", 0.1667, 0.6667, 0.1246], ["N", 0.3333, 1.0, 0.1246], ["N", 0.1667, 0.1667, 0.1246], ["N", 0.3333, 0.5, 0.1246], ["N", 0.5, 0.8333, 0.1246], ["N", 0.5, 0.3333, 0.1246], ["N", 0.6667, 0.6667, 0.1246], ["N", 0.8333, 1.0, 0.1246], ["N", 0.6667, 0.1667, 0.1246], ["N", 0.8333, 0.5, 0.1246], ["N", 0.0, 0.8333, 0.1246], ["N", 1.0, 0.3333, 0.1246], ["Ga", 0.1667, 0.6667, 0.1664], ["Ga", 0.3333, 1.0, 0.1664], ["Ga", 0.1667, 0.1667, 0.1664], ["Ga", 0.3333, 0.5, 0.1664], ["Ga", 0.5, 0.8333, 0.1664], ["Ga", 0.5, 0.3333, 0.1664], ["Ga", 0.6667, 0.6667, 0.1664], ["Ga", 0.8333, 1.0, 0.1664], ["Ga", 0.6667, 0.1667, 0.1664], ["Ga", 0.8333, 0.5, 0.1664], ["Ga", 0.0, 0.8333, 0.1664], ["Ga", 1.0, 0.3333, 0.1664], ["N", 0.0, 0.5, 0.1801], ["N", 0.1667, 0.8333, 0.1801], ["N", 0.0, 0.0, 0.1801], ["N", 0.1667, 0.3333, 0.1801], ["N", 0.3333, 0.6667, 0.1801], ["N", 0.3333, 0.1667, 0.1801], ["N", 0.5, 0.5, 0.1801], ["N", 0.6667, 0.8333, 0.1801], ["N", 0.5, 0.0, 0.1801], ["N", 0.6667, 0.3333, 0.1801], ["N", 0.8333, 0.6667, 0.1801], ["N", 0.8333, 0.1667, 0.1801], ["Ga", 0.0, 0.5, 0.2219], ["Ga", 0.1667, 0.8333, 0.2219], ["Ga", 0.0, 0.0, 0.2219], ["Ga", 0.1667, 0.3333, 0.2219], ["Ga", 0.3333, 0.6667, 0.2219], ["Ga", 0.3333, 0.1667, 0.2219], ["Ga", 0.5, 0.5, 0.2219], ["Ga", 0.6667, 0.8333, 0.2219], ["Ga", 0.5, 0.0, 0.2219], ["Ga", 0.6667, 0.3333, 0.2219], ["Ga", 0.8333, 0.6667, 0.2219], ["Ga", 0.8333, 0.1667, 0.2219], ["N", 0.1667, 0.6667, 0.2355], ["N", 0.3333, 1.0, 0.2355], ["N", 0.1667, 0.1667, 0.2355], ["N", 0.3333, 0.5, 0.2355], ["N", 0.5, 0.8333, 0.2355], ["N", 0.5, 0.3333, 0.2355], ["N", 0.6667, 0.6667, 0.2355], ["N", 0.8333, 1.0, 0.2355], ["N", 0.6667, 0.1667, 0.2355], ["N", 0.8333, 0.5, 0.2355], ["N", 0.0, 0.8333, 0.2355], ["N", 1.0, 0.3333, 0.2355], ["H", 0.3333, 1.0, 0.2573], ["H", 0.1667, 0.1667, 0.2573], ["H", 0.3333, 0.5, 0.2573], ["H", 0.5, 0.8333, 0.2573], ["H", 0.6667, 0.6667, 0.2573], ["H", 0.6667, 0.1667, 0.2573], ["H", 0.8333, 0.5, 0.2573], ["H", 0.0, 0.8333, 0.2573], ["H", 1.0, 0.3333, 0.2573], ["O", 0.1386, 0.6452, 0.6833], ["O", 0.5358, 0.2476, 0.8173], ["N", 0.9458, 0.1343, 0.88], ["O", 0.0232, 0.7745, 0.9162], ["O", 0.1789, 0.2661, 0.7186], ["O", 0.8659, 0.8432, 0.7885], ["Si", 0.6481, 0.4057, 0.828], ["Si", 0.5531, 0.8108, 0.8514], ["O", 0.4573, 0.1091, 0.6869], ["O", 0.3446, 0.1323, 0.6391], ["O", 0.9966, 0.8804, 0.7168], ["O", 0.896, 0.8694, 0.8613], ["Si", 0.6802, 0.3876, 0.8937], ["Si", 0.5217, 0.3508, 0.9484], ["N", 0.7579, 0.1873, 0.7876], ["Sr", 0.1617, 0.2928, 0.8235], ["O", 0.8003, 0.4088, 0.8179], ["Si", 0.8492, 0.362, 0.7883], ["N", 0.6606, 0.5299, 0.8051], ["O", 0.9878, 0.5028, 0.6404], ["O", 0.3528, 0.2189, 0.957], ["O", 0.5037, 0.5317, 0.6356], ["O", 0.061, 0.3805, 0.6792], ["Sr", 0.448, 0.4963, 0.8778], ["O", 0.4922, 0.0908, 0.7446], ["O", 0.2928, 0.6084, 0.7679], ["O", 0.5787, 0.6964, 0.9233], ["O", 0.2419, 0.8175, 0.9643], ["O", 0.7473, 0.7343, 0.7403], ["O", 0.8152, 0.5116, 0.9126], ["Si", 0.8847, 0.4683, 0.7251], ["Si", 0.0577, 0.9096, 0.8515], ["Si", 0.1265, 0.4848, 0.7653], ["Si", 0.409, 0.7352, 0.7084], ["N", 0.4279, 0.4633, 0.7446], ["Si", 0.1471, 0.6534, 0.6489], ["O", 0.7783, 0.7458, 0.6841], ["O", 0.9479, 0.6047, 0.964], ["Si", 0.1169, 0.9387, 0.743], ["O", 0.7213, 0.9444, 0.7654], ["O", 0.0286, 0.3309, 0.9199], ["Si", 0.5652, 0.9158, 0.6606], ["O", 0.1189, 0.2306, 0.9641], ["Si", 0.8477, 0.9614, 0.8796], ["Sr", 0.7501, 0.1137, 0.9221], ["O", 0.5268, 0.9031, 0.8281], ["Si", 0.8098, 0.0707, 0.6609], ["O", 0.6122, 0.71, 0.8397], ["Si", 0.921, 0.3647, 0.6641], ["O", 0.1477, 0.9909, 0.8808], ["N", 0.0227, 0.4731, 0.7917], ["Sr", 0.5289, 0.3164, 0.7679], ["Si", 0.337, 0.4186, 0.7144], ["O", 0.6832, 0.0335, 0.6833], ["Si", 0.8336, 0.1071, 0.7732], ["N", 0.3901, 0.3712, 0.6852], ["Si", 0.9566, 0.618, 0.929], ["Sr", 0.4843, 0.914, 0.7784], ["O", 0.6335, 0.3169, 0.9627], ["Si", 0.82, 0.8514, 0.6574], ["O", 0.1166, 0.0192, 0.9379], ["N", 0.86, 0.2182, 0.6429], ["O", 0.231, 0.3271, 0.6371], ["O", 0.3043, 0.9641, 0.9175], ["Si", 0.1997, 0.1874, 0.9416], ["O", 0.1488, 0.3445, 0.7685], ["O", 0.9264, 0.1627, 0.7434], ["Si", 0.1359, 0.5143, 0.701], ["Si", 0.732, 0.8052, 0.939], ["O", 0.9418, 0.103, 0.7973], ["Si", 0.0101, 0.9988, 0.7944], ["O", 0.2138, 0.2574, 0.9104], ["O", 0.0681, 0.7694, 0.8471], ["O", 0.694, 0.2485, 0.8933], ["O", 0.266, 0.6252, 0.6359], ["O", 0.9203, 0.0193, 0.67], ["Si", 0.4844, 0.1333, 0.6525], ["N", 0.0498, 0.4926, 0.7322], ["O", 0.7984, 0.4079, 0.7554], ["Si", 0.1321, 0.4829, 0.9341], ["O", 0.6168, 0.2779, 0.6406], ["Si", 0.0854, 0.2719, 0.8928], ["O", 0.5033, 0.0245, 0.9596], ["O", 0.5407, 0.3615, 0.9143], ["N", 0.1031, 0.0146, 0.8227], ["O", 0.8656, 0.6017, 0.7169], ["O", 0.1213, 0.4827, 0.9683], ["Si", 0.3756, 0.4211, 0.6539], ["Si", 0.1455, 0.9343, 0.9124], ["Sr", 0.9459, 0.6704, 0.8021], ["O", 0.2948, 0.5423, 0.9239], ["O", 0.4785, 0.7712, 0.677], ["N", 0.6973, 0.9004, 0.6421], ["O", 0.0816, 0.5835, 0.919], ["Si", 0.8464, 0.7371, 0.7149], ["O", 0.8044, 0.7375, 0.9574], ["Si", 0.5551, 0.5917, 0.8137], ["O", 0.4366, 0.6799, 0.9692], ["Sr", 0.6673, 0.1497, 0.8426], ["O", 0.5037, 0.7479, 0.7355], ["N", 0.3004, 0.556, 0.7063], ["Sr", 0.1814, 0.6419, 0.8667], ["Si", 0.4344, 0.6847, 0.9353], ["O", 0.6879, 0.9311, 0.871], ["O", 0.1093, 0.8241, 0.7638], ["O", 0.7041, 0.9065, 0.9606], ["Si", 0.3667, 0.9086, 0.9424], ["O", 0.8424, 0.3853, 0.6924], ["N", 0.8989, 0.8308, 0.6295], ["Si", 0.4018, 0.0204, 0.7171], ["O", 0.3982, 0.475, 0.8231], ["O", 0.4183, 0.7103, 0.8701], ["Si", 0.44, 0.6086, 0.758], ["O", 0.4199, 0.8165, 0.9248], ["Sr", 0.1822, 0.1116, 0.679], ["Si", 0.0898, 0.2066, 0.748], ["O", 0.8259, 0.9088, 0.9135], ["N", 0.4945, 0.9902, 0.6404], ["O", 0.145, 0.7861, 0.6362], ["N", 0.1014, 0.0673, 0.7616], ["N", 0.5624, 0.6912, 0.7839], ["O", 0.5175, 0.4817, 0.9618], ["N", 0.6477, 0.4374, 0.8629], ["Si", 0.7239, 0.7985, 0.7697], ["O", 0.3668, 0.8568, 0.7136], ["O", 0.2514, 0.0166, 0.7206], ["O", 0.1718, 0.3969, 0.8703]]}, "definitions": "The barrier for holes is the channel's valence edge less the insulator's, and that for electrons is the insulator's conduction edge less the channel's. By our own rule, the glass's valence edge passes over one filled level for every 20 anions, which in oxides usually puts it 0.2 to 0.7 eV under the highest, and with nitrogen can put it further. Its conduction edge passes over up to as many empty levels that are spread over fewer than ten atoms.", "run_times": ["r²SCAN and HSE06 on the channel's crystal (4 atoms): 11 s on 16 vCPUs (Intel Xeon).", "melt, quench and vibrations of the glass with PET-MAD, 6 runs (116 atoms): 1,119 to 1,646 s each on 4 vCPUs (AMD EPYC, Intel Xeon).", "r²SCAN relaxation of the glass in the DFT code, 6 runs (116 atoms): 174 to 798 s each on 16 vCPUs (Intel Xeon).", "levels of the glass in the DFT code, once with HSE06 and twice with dielectric-dependent PBE0, 6 runs (116 atoms): 270 to 473 s each on 16 vCPUs (AMD EPYC, Intel Xeon).", "melt and quench of the insulator on the channel with PET-MAD, 10 runs (295 atoms): 557 to 1,597 s each on 16 vCPUs (AMD EPYC, Intel Xeon).", "r²SCAN relaxation of the stack in the DFT code, 10 runs (385 atoms): 408 to 1,336 s each on 16 vCPUs (Intel Xeon)."]}